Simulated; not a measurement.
{"formula": "Rb2TiCl5F", "space_group": "I4mm", "property": "band gap", "method": {"name": "HSE06, without phonons or spin–orbit coupling, but for the values that name the coupling", "program": "dft", "known_error": "We have no test on such crystals, and in our tests on other compounds of early transition metals HSE06 was usually wider than the measured gap, mostly an edge of absorption, by 0.4 to 1.0 eV."}, "notes": ["Coordinates of k are in the reciprocal axes of the conventional cell."], "values": {"band_gap_eV": 3.42, "gap_type": "indirect", "valence_top_at": "Γ", "conduction_bottom_at": "zone-boundary point k = (0, 0, 1)", "least_direct_gap_eV": 3.46, "least_direct_gap_at": "Γ", "band_gap_with_spin_orbit_eV": 3.39}, "structure": {"cell": {"a": 6.95, "c": 9.604}, "sites": [["Rb", "4b", 0, 0.5, 0], ["Ti", "2a", 0, 0, 0.2464], ["Cl", "2a", 0, 0, 0.4921], ["Cl", "8c", 0.2399, 0.2399, 0.2495], ["F", "2a", 0, 0, 0.0571]], "relaxed_in": "r²SCAN+rVV10", "starting_structure": "a calculated one from the Alexandria database"}, "ground_state": {"method": "r²SCAN+rVV10", "program": "dft", "energy_above_hull_meV_per_atom": 17, "band_gap_eV": 2.37, "magnetic_order": "none"}, "notes_on_the_results": {"notes": ["The gap with spin–orbit coupling is HSE06's, less the 0.03 eV that the coupling takes from the gap in r²SCAN on this structure."]}, "run_times": {"this_property": ["HSE06 single point with band energies (9 atoms, 75 k-points, bands at 4 k-points): 13 s on 16 vCPUs (AMD EPYC).", "r²SCAN single point, 2 runs (9 atoms): 5 s (75 k-points) and 9 s (192 k-points) on 4 vCPUs (AMD EPYC).", "r²SCAN single point with band energies, 2 runs (9 atoms, 75 k-points): 7 s (bands at 7 k-points) and 10 s (bands at 34 k-points) on 4 vCPUs (AMD EPYC).", "r²SCAN+SOC single point with band energies (9 atoms, 75 k-points, with a search for the band edges over many further k-points): 9 s on 16 vCPUs (AMD EPYC).", "Together these used 7.9 vCPU-minutes.", "Of these, the runs added for a study of the band edges with spin–orbit coupling (methods run: r²SCAN, r²SCAN+SOC) used 4.5 vCPU-minutes.", "A calculation may also rest on runs that weren't added for it."]}}